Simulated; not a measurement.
{"formula": "InGa3Sb4", "space_group": "P-43m", "property": "a calculation that gave no result", "of": {"calculation": "band gap's change with temperature"}, "method": {"name": "the non-adiabatic theory of Allen, Heine and Cardona, with r²SCAN's electrons and harmonic phonons from displaced atoms in a supercell", "program": "dft"}, "notes": ["The remaining notes are on the crystal's structure and ground state.", "With spin–orbit coupling a gap in r²SCAN+rVV10 is usually too narrow, so it needn't be nearer the real one than the gap without."], "caution": "The crystal's structure or ground state is in some doubt; see the notes after the results.", "structure": {"cell": {"a": 6.211}, "sites": [["In", "1a", 0, 0, 0], ["Ga", "3c", 0, 0.5, 0.5], ["Sb", "4e", 0.2583, 0.2583, 0.2583]], "relaxed_in": "r²SCAN+rVV10", "starting_structure": "an ordered model of a disordered alloy, made by putting other elements into a structure from the Materials Project or the Crystallography Open Database and relaxing it with the learned potential PET-OMat"}, "ground_state": {"method": "r²SCAN+rVV10", "program": "dft", "energy_above_hull_meV_per_atom": 14, "magnetic_order": "none"}, "notes_on_the_results": {"notes": ["The long polar waves need the crystal's Born charges, which couldn't be had. In r²SCAN the least direct gap is under 0.3 eV, which is too small for us to rely on the response to a field.", "The remaining notes are on the crystal's structure and ground state.", "In r²SCAN+rVV10, a gap as narrow as this crystal's is often half the real one, or less."]}, "run_times": {"this_calculation": ["r²SCAN single point (8 atoms, 256 k-points): 9 s on 4 vCPUs (AMD EPYC).", "r²SCAN DFPT permittivity and Born charges with their ground state (8 atoms, 256 k-points, 14×14×14 k-mesh for the density and further k-points of its own for the field's response): 31 s on 16 vCPUs (AMD EPYC).", "The learned potential PET-OMAD, relaxation, and quasi-harmonic phonons in supercells (8-atom unit cell): 49 s on 4 vCPUs (Intel Xeon).", "r²SCAN+rVV10 single point, 7 runs (8 atoms, 256 k-points): 9 to 14 s each on 4 vCPUs (AMD EPYC), summing to 73 s.", "r²SCAN+rVV10 single point with band energies, 7 runs (8 atoms, 5×5×5 k-mesh, bands at 36 k-points): 11 to 19 s each on 4 vCPUs (AMD EPYC), summing to 93 s.", "The learned potential PET-MAD, relaxation, and quasi-harmonic phonons in supercells (8-atom unit cell): 67 s on 4 vCPUs (AMD EPYC).", "Together these used 28 vCPU-minutes."]}}